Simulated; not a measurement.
{"formula": "Cs2C3HO3N3·2H2O", "space_group": "Imm2", "property": "electric field gradients and quadrupole couplings", "method": {"name": "r²SCAN", "program": "dft", "known_error": "In our tests on 74 crystals, 83 quadrupole couplings of various elements lay typically 10% from the measured ones, and within 25% four times in five, though small ones can be far off."}, "notes": ["The gradients are for atoms at rest. Vzz is the tensor's principal value of largest size. A coupling is the size of eQVzz/h, for the isotope's tabulated quadrupole moment Q (Stone, IAEA, INDC(NDS)-0833, 2021). A site's number counts its element's sites in the structure's order.", "Our tests had no ²H, and no ¹⁴N in a molecule. Where water or a CH₃, NH₃ or NH₄ group turns, a measured coupling is an average, and can be far smaller.", "The remaining notes are on the crystal's structure and ground state.", "The gap in r²SCAN is typically 20 to 30% too narrow, by our tests."], "caution": "Some of these results are doubtful; see the notes after them.", "values": {"sites": {"Cs": {"Vzz_1e21_V_per_m2": 2.88, "asymmetry": 0.52, "isotope": "133Cs", "quadrupole_coupling_size_MHz": 0.239, "highest_NQR_line_MHz": 0.05}, "C1": {"Vzz_1e21_V_per_m2": 3.12, "asymmetry": 0.12}, "C2": {"Vzz_1e21_V_per_m2": 2.84, "asymmetry": 0.7}, "O1": {"Vzz_1e21_V_per_m2": -13.8, "asymmetry": 0.66, "isotope": "17O", "quadrupole_coupling_size_MHz": 8.51, "highest_NQR_line_MHz": 2.38}, "O2": {"Vzz_1e21_V_per_m2": -12.3, "asymmetry": 0.9, "isotope": "17O", "quadrupole_coupling_size_MHz": 7.61, "highest_NQR_line_MHz": 2.05}, "O3": {"Vzz_1e21_V_per_m2": -13.6, "asymmetry": 0.82, "isotope": "17O", "quadrupole_coupling_size_MHz": 8.43, "highest_NQR_line_MHz": 2.3}, "N1": {"Vzz_1e21_V_per_m2": -6.15, "asymmetry": 0.32, "Vzz_axis": "along a", "isotope": "14N", "quadrupole_coupling_size_MHz": 3.04, "highest_NQR_line_MHz": 2.52}, "N2": {"Vzz_1e21_V_per_m2": -5.86, "asymmetry": 0.9, "Vzz_axis": "at 58° to its shortest bond (to C)", "isotope": "14N", "quadrupole_coupling_size_MHz": 2.9, "highest_NQR_line_MHz": 2.83}, "H1": {"Vzz_1e21_V_per_m2": 2.91, "asymmetry": 0.16, "isotope": "2H", "quadrupole_coupling_size_MHz": 0.201, "highest_NQR_line_MHz": 0.159}, "H2": {"Vzz_1e21_V_per_m2": 3.52, "asymmetry": 0.14, "isotope": "2H", "quadrupole_coupling_size_MHz": 0.243, "highest_NQR_line_MHz": 0.191}}}, "structure": {"cell": {"a": 4.054, "b": 17.995, "c": 6.668}, "sites": [["Cs", "4d", 0, 0.3537, 0], ["C", "2a", 0, 0, 0.2811], ["C", "4d", 0, 0.0669, 0.9854], ["O", "2a", 0, 0, 0.4706], ["O", "4d", 0, 0.1258, 0.8815], ["O", "4d", 0, 0.2836, 0.531], ["N", "2a", 0, 0, 0.885], ["N", "4d", 0, 0.0671, 0.185], ["H", "2a", 0, 0, 0.7316], ["H", "8e", 0.189, 0.3138, 0.4902]], "relaxed_in": "r²SCAN", "starting_structure": "a calculated one from the Open Quantum Materials Database"}, "ground_state": {"method": "r²SCAN", "program": "dft", "energy_above_hull_meV_per_atom": 3, "magnetic_order": "none"}, "notes_on_the_results": {"notes": ["By Löwdin's projections, N1's p orbital along the axis of Vzz holds 1.58 electrons, and the two across it 1.26 each on average; N2's p orbital along the axis of Vzz holds 1.54 electrons, and the two across it 1.24 each on average. These counts move charge from anions to cations, so they compare only between sites with like neighbours, and to about 0.03 electron. In our tests such counts followed large changes of a gradient, but not always those of about 10%.", "Where the asymmetry is near 1, Vzz's sign and axis say little."]}, "run_times": {"this_property": ["r²SCAN single point with electric field gradients (18 atoms, 200 k-points): 31 s on 4 vCPUs (Intel Xeon).", "r²SCAN single point (18 atoms, 200 k-points): 44 s on 4 vCPUs (Intel Xeon).", "Together these used 5.0 vCPU-minutes."]}}